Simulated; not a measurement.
{"formula": "CuSnSb2", "space_group": "I-42d", "property": "relaxed structure and formation energy", "method": {"name": "r²SCAN+rVV10", "program": "dft"}, "notes": ["A learned potential took the relaxation's first steps, and DFT finished it. No distortion of lower symmetry was looked for, except any that an order of spins or orbitals brings, so the crystal may be unstable against one.", "The values with spin–orbit coupling rest on a further run, with no atom moved. All the others leave it out.", "The hull is built from a list of measured and predicted phases of these elements, in the same method. Most of those were relaxed by a learned potential and then loosely by DFT, which in a few left the potential's cell as it was.", "In our tests the cohesive energies of 22 transition metals missed by 0.4 eV per atom on average, and a compound carries its elements' errors in proportion.", "The states at the Fermi level are averaged over about 0.1 eV.", "The formation energy is relative to fcc Cu, grey Sn and rhombohedral Sb.", "Our list of phases has no other structure of this formula, so none was compared."], "structure": {"cell": {"a": 6.157, "c": 12.276}, "sites": [["Cu", "4a", 0, 0, 0], ["Sn", "4b", 0, 0, 0.5], ["Sb", "8d", 0.2045, 0.25, 0.125]], "relaxed_in": "r²SCAN+rVV10", "before_relaxation": {"source": "a calculated one from the Alexandria database", "space_group": "I-42d", "cell": {"a": 6.255, "c": 12.485}, "sites": [["Cu", "4a", 0, 0, 0], ["Sn", "4b", 0, 0, 0.5], ["Sb", "8d", 0.2044, 0.25, 0.125]]}}, "values": {"formation_energy_eV_per_atom": 0.083, "energy_above_hull_meV_per_atom": 91, "cohesive_energy_eV_per_atom": 3.21, "band_gap_eV": 0.0, "states_at_fermi_level_per_eV_per_atom": 0.53, "unenhanced_sommerfeld_coefficient_mJ_per_K2_per_mol_of_atoms": 1.24, "density_g_per_cm3": 6.08, "volume_Å3_per_atom": 29.09, "magnetic_order": "none", "formation_energy_with_spin_orbit_eV_per_atom": 0.081, "band_gap_with_spin_orbit_eV": 0.0, "states_at_fermi_level_with_spin_orbit_per_eV_per_atom": 0.5, "dimensions_of_bonding": 3, "is_polar": false, "nearest_neighbours_Å": {"Cu–Sb": 2.51, "Sn–Sb": 2.83}, "neighbours": {"Cu": "4 Sb at 2.51 Å [tetrahedron, angles 105 to 112°]", "Sn": "4 Sb at 2.83 Å [tetrahedron, angles 107 to 114°]", "Sb": "2 Cu at 2.51 Å (120° apart) and 2 Sn at 2.83 Å"}, "shortest_distances_of_other_pairs_Å": {"Sb–Sb": 3.98}, "lowest_mixture_of_other_formulas": [{"formula": "CuSn", "space_group": "P6_3/mmc", "share_of_atoms": 0.5, "formation_energy_eV_per_atom": -0.016, "structure_is_from": "the Materials Project"}, {"formula": "Sb", "share_of_atoms": 0.5}], "energy_above_that_mixture_meV_per_atom": 91}, "notes_on_the_results": {"notes": ["No lower state came from starting with parallel or opposed spins."], "on_the_method": {"known_error": "On compounds with a large volume per atom in our tests, it missed measured formation enthalpies by 0.06 eV per atom and volumes by 1.7% on average. Its competing phases and elements may have used any of our builds. Put on one zero, their energies agreed within 0.13 meV per atom in nine of ten, but about one magnetic run in fifty ended in another state."}}, "run_times": {"relaxation_and_ground_state": ["The learned potential PET-MAD, first guess at the structure, which DFT may not use (8 atoms): 10 s on 4 vCPUs (AMD EPYC).", "r²SCAN+rVV10 single point, 7 runs (8 atoms): from 11 s (147 k-points, light settings) to 39 s (147 k-points, spin-polarised, light settings) on 4 vCPUs (Intel Xeon), summing to 2.6 min.", "r²SCAN+rVV10 single point, 3 runs (16 atoms, 64 k-points, spin-polarised, light settings): 10 to 24 s each on 16 vCPUs, summing to 46 s.", "r²SCAN+rVV10 relaxation, 2 runs (8 atoms): 9 s (144 k-points, 5 steps) and 14 s (392 k-points, 6 steps) on 16 vCPUs (AMD EPYC).", "r²SCAN+rVV10 single point with band energies (8 atoms, 200 k-points, bands at 112 k-points): 11 s on 16 vCPUs (AMD EPYC).", "r²SCAN+rVV10 single point with density of states (8 atoms, 75 k-points, 600-point k-mesh for the density of states): 28 s on 4 vCPUs (Intel Xeon).", "r²SCAN+rVV10+SOC single point with density of states (8 atoms, 75 k-points, 600-point k-mesh for the density of states): 28 s on 16 vCPUs (Intel Xeon).", "Together these used 42 vCPU-minutes."]}}